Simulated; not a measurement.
{"formula": "Hf6MnAs2", "space_group": "P-62m", "property": "relaxed structure and formation energy", "method": {"name": "r²SCAN", "program": "dft", "known_error": "On magnetic metals in our tests, it missed measured formation enthalpies by 0.08 eV per atom and volumes by 2% on average. Its competing phases and elements may have used any of our builds. Put on one zero, their energies agreed within 0.13 meV per atom in nine of ten, but about one magnetic run in fifty ended in another state."}, "notes": ["A learned potential took the relaxation's first steps, and DFT finished it. No distortion of lower symmetry was looked for, except any that an order of spins or orbitals brings, so the crystal may be unstable against one.", "The values with spin–orbit coupling rest on a further run, with no atom moved and the spins started along c. All the others leave it out.", "The hull is built from a list of measured and predicted phases of these elements, in the same method. Most of those were relaxed by a learned potential and then loosely by DFT, which in a few left the potential's cell as it was.", "In our tests the cohesive energies of 22 transition metals missed by 0.4 eV per atom on average, and a compound carries its elements' errors in proportion.", "The states at the Fermi level are averaged over about 0.1 eV.", "A label such as Hf1 counts that element's sites, in the structure's order.", "Our list of phases has no other structure of this formula, so none was compared.", "r²SCAN can give a metal moments that are too large, or that the real one lacks, and can choose the wrong order."], "caution": "Some of these results are doubtful; see the notes after them.", "structure": {"cell": {"a": 7.389, "c": 3.616}, "sites": [["Hf", "3f", 0.4087, 0, 0], ["Hf", "3g", 0.751, 0, 0.5], ["Mn", "1a", 0, 0, 0], ["As", "2d", "1/3", "2/3", 0.5]], "relaxed_in": "r²SCAN", "before_relaxation": {"source": "a calculated one from the Open Quantum Materials Database", "space_group": "P-62m", "cell": {"a": 7.456, "c": 3.535}, "sites": [["Hf", "3f", 0.4083, 0, 0], ["Hf", "3g", 0.7522, 0, 0.5], ["Mn", "1a", 0, 0, 0], ["As", "2d", "1/3", "2/3", 0.5]]}}, "values": {"formation_energy_eV_per_atom": -0.619, "energy_above_hull_meV_per_atom": 43, "cohesive_energy_eV_per_atom": 5.86, "band_gap_eV": 0.0, "states_at_fermi_level_per_eV_per_atom": 0.46, "unenhanced_sommerfeld_coefficient_mJ_per_K2_per_mol_of_atoms": 1.09, "density_g_per_cm3": 12.39, "volume_Å3_per_atom": 19.0, "magnetic_order": "antiferromagnetic", "kind_of_order_is_decided_in_this_method": true, "net_moment_μB_per_formula_unit": 0.0, "formation_energy_with_spin_orbit_eV_per_atom": -0.623, "band_gap_with_spin_orbit_eV": 0.0, "states_at_fermi_level_with_spin_orbit_per_eV_per_atom": 0.47, "dimensions_of_bonding": 3, "is_polar": false, "nearest_neighbours_Å": {"Hf–Mn": 2.58, "Hf–As": 2.83}, "neighbours": {"Hf1": "4 As at 2.88 Å, 1 Mn at 3.02 Å and 8 Hf (2 at 3.11, 4 at 3.20 and 2 at 3.62 Å)", "Hf2": "2 Mn at 2.58 Å, 2 As at 2.83 Å and 10 Hf (8 at 3.11 to 3.20 and 2 at 3.62 Å)", "Mn": "9 Hf (6 at 2.58 and 3 at 3.02 Å)", "As": "9 Hf (3 at 2.83 and 6 at 2.88 Å)"}, "shortest_distances_of_other_pairs_Å": {"Mn–Mn": 3.62}, "lowest_mixture_of_other_formulas": [{"formula": "Hf3As", "space_group": "C2/c", "share_of_atoms": 0.667, "formation_energy_eV_per_atom": -0.719, "structure_is_from": "the Materials Project"}, {"formula": "Hf2As", "space_group": "Pnnm", "share_of_atoms": 0.167, "formation_energy_eV_per_atom": -0.904, "structure_is_from": "the Materials Project"}, {"formula": "HfMn2", "space_group": "P6_3/mmc", "share_of_atoms": 0.167, "formation_energy_eV_per_atom": -0.192, "structure_is_from": "the Materials Project"}], "energy_above_that_mixture_meV_per_atom": 43}, "notes_on_the_results": {"notes": ["Through its 4 As, Hf1 shares edges with 8 Hf, and corners with 16 Hf (Hf–As–Hf 68 to 141°). Through its 2 As, Hf2 shares edges with 2 Hf, and corners with 12 Hf (Hf–As–Hf 68 to 141°). That count leaves out Mn.", "The formation energy is relative to hcp Hf, antiferromagnetic δ-Mn (lower in r²SCAN than its usual form) and black As (not its usual form).", "In its magnetic order, a distortion shifts atoms by up to 0.01 Å, which is averaged out in the structure that is given."]}, "run_times": {"relaxation_and_ground_state": ["The learned potential PET-OMat, first guess at the structure, which DFT may not use (9 atoms): 15 s on 4 vCPUs (Intel Xeon).", "r²SCAN single point, 14 runs: from 16 s (9 atoms, 63 k-points, spin-polarised) to 98 s (9 atoms, 672 k-points, spin-polarised) on 4 vCPUs (Intel Xeon), summing to 11 min.", "r²SCAN single point, 10 runs (spin-polarised): from 18 s (18 atoms, 5×5×5 k-mesh, light settings) to 5.0 min (36 atoms, 144 k-points, light settings) on 16 vCPUs (Intel Xeon), summing to 18 min.", "r²SCAN relaxation, 2 runs (spin-polarised): 34 s (9 atoms, 275 k-points, 6 steps) and 2.8 min (18 atoms, 112 k-points, 5 steps) on 16 vCPUs (Intel Xeon).", "r²SCAN single point with band energies (18 atoms, 336 k-points, bands at 147 k-points, spin-polarised): 3.3 min on 16 vCPUs (Intel Xeon).", "r²SCAN single point with density of states (18 atoms, 64 k-points, 512-point k-mesh for the density of states, spin-polarised): 1.8 min on 16 vCPUs (Intel Xeon).", "r²SCAN+SOC single point with density of states (18 atoms, 64 k-points, 512-point k-mesh for the density of states): 3.9 min on 16 vCPUs (Intel Xeon).", "Together these used 8.8 vCPU-hours."]}}